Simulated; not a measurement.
{"formula": "ScMgNiGa", "space_group": "F-43m", "property": "plasma frequency and Fermi velocity", "method": {"name": "r²SCAN", "program": "The DFT code and BoltzTraP2 26.3.1", "known_error": "In our tests on 28 metals, its plasma frequencies missed the measured ones by 13% in the median and were mostly too high, most of all in the magnets Fe and FeSn, at 1.7 and 2.6 times the measured."}, "notes": ["BoltzTraP2 interpolated the bands from 120 irreducible k-points. The sums over the Fermi surface are at 300 K, without spin–orbit coupling. The plasma frequency is Drude's, unscreened. All electrons are taken to have one mean free path λ, which isn't calculated. Correlations that make electrons heavier are left out."], "values": {"plasma_frequency_eV": 5.35, "rms_fermi_velocity_1e5_m_per_s": 5.46, "resistivity_times_mean_free_path_1e-16_ohm_m2": 10.0}, "structure": {"cell": {"a": 6.377}, "sites": [["Sc", "4a", 0, 0, 0], ["Mg", "4b", 0.5, 0.5, 0.5], ["Ni", "4c", 0.25, 0.25, 0.25], ["Ga", "4d", 0.75, 0.75, 0.75]], "relaxed_in": "r²SCAN", "starting_structure": "a calculated one from the Alexandria database"}, "ground_state": {"method": "r²SCAN", "program": "dft", "energy_above_hull_meV_per_atom": 126, "magnetic_order": "none"}, "notes_on_the_results": {"notes": ["On their own k-mesh, these sums have 0.60 states per eV and atom at the Fermi level."]}, "run_times": {"this_property": ["r²SCAN single point with band energies, 3 runs (4 atoms, 9×9×9 k-mesh): from 12 s (bands at 47 k-points) to 19 s (bands at 320 k-points) on 4 vCPUs (Intel Xeon), summing to 48 s.", "BoltzTraP2, band interpolation and Boltzmann transport, 2 runs (4 atoms, 3 bands): 8 s (47 irreducible k-points) and 8 s (120 irreducible k-points) on 4 vCPUs (Intel Xeon).", "Together these used 4.3 vCPU-minutes."]}}